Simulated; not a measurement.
{"formula": "CaMn3O5", "space_group": "P2_1/m", "property": "relaxed structure and formation energy", "method": {"name": "r²SCAN+U (U = 1.7 eV on Mn)", "program": "dft", "known_error": "On oxides and halides with a U in our tests, it missed measured formation enthalpies by 0.03 eV per atom and volumes by 1% on average. Its competing phases and elements may have used any of our builds. Put on one zero, their energies agreed within 0.13 meV per atom in nine of ten, but about one magnetic run in fifty ended in another state."}, "notes": ["A learned potential took the relaxation's first steps, and DFT finished it. No distortion of lower symmetry was looked for, except any that an order of spins or orbitals brings, so the crystal may be unstable against one.", "The hull is built from a list of measured and predicted phases of these elements, in the same method. Most of those were relaxed by a learned potential and then loosely by DFT, which in a few left the potential's cell as it was.", "The energies of the metals with a U, and of O₂, F₂ and Cl₂, each have a shift that is fitted to measured formation enthalpies.", "A label such as Mn1 counts that element's sites, in the structure's order.", "The formation energy is relative to fcc Ca, Mn's fitted energy and O₂'s fitted energy.", "Its gap is called direct or indirect in the zone of the magnetic cell, which is twice as large as the crystal's primitive cell and folds its bands.", "In our tests on oxides, the gap in r²SCAN with a U missed measured ones by 0.5 eV on average, and was about as often too wide as too narrow.", "r²SCAN+U can choose the wrong magnetic order, or give one to a crystal that really has none.", "With a U, an order of the d orbitals can distort a crystal far more than it really does."], "caution": "Some of these results are doubtful; see the notes after them.", "values": {"formation_energy_eV_per_atom": -2.326, "energy_above_hull_meV_per_atom": 33, "band_gap_eV": 0.07, "gap_is_direct": false, "least_direct_gap_eV": 0.15, "density_g_per_cm3": 4.78, "volume_Å3_per_atom": 10.99, "magnetic_order": "antiferromagnetic", "kind_of_order_is_decided_in_this_method": true, "net_moment_μB_per_formula_unit": 0.0, "dimensions_of_bonding": 3, "is_polar": false, "nearest_neighbours_Å": {"Mn–O": 1.9, "Ca–O": 2.3}, "neighbours": {"Ca": "8 O (6 at 2.30 to 2.47 and 2 at 2.77 Å)", "Mn1": "6 O (2 at 1.90, 2 at 2.02 and 2 at 2.29 Å) [MnO₆ octahedron, uneven bonds, angles 85 to 95°]", "Mn2": "6 O (5 at 1.93 to 2.18 and 1 at 2.45 Å) [MnO₆ octahedron, uneven bonds, angles 78 to 98°]", "O1": "2 Mn at 1.93 Å (133° apart) and 2 Ca at 2.30 and 2.31 Å", "O2": "3 Mn (1 at 1.90, 1 at 2.07 and 1 at 2.18 Å) and 2 Ca at 2.41 and 2.47 Å", "O3": "5 Mn at 2.02 to 2.45 Å and 1 Ca at 2.77 Å"}, "shortest_distances_of_other_pairs_Å": {"Mn–Mn": 3.08, "Ca–Ca": 3.13, "Ca–Mn": 3.14}, "lowest_mixture_of_other_formulas": [{"formula": "CaMn2O4", "space_group": "Pbcm", "share_of_atoms": 0.778, "formation_energy_eV_per_atom": -2.469}, {"formula": "MnO", "space_group": "Fm-3m", "share_of_atoms": 0.222, "formation_energy_eV_per_atom": -1.97, "structure_is_from": "the Materials Project"}], "energy_above_that_mixture_meV_per_atom": 33}, "structure": {"cell": {"a": 3.13, "b": 12.531, "c": 5.258, "beta": 106.34}, "sites": [["Ca", "2e", 0.4585, 0.25, 0.9389], ["Mn", "2a", 0, 0, 0], ["Mn", "4f", 0.2892, 0.6085, 0.5482], ["O", "2e", 0.8017, 0.25, 0.6025], ["O", "4f", 0.0547, 0.1342, 0.1735], ["O", "4f", 0.4336, 0.0464, 0.7313]], "relaxed_in": "r²SCAN+U (U = 1.7 eV on Mn)", "before_relaxation": {"source": "a calculated one from the Open Quantum Materials Database", "space_group": "Cmcm", "cell": {"a": 3.088, "b": 10.09, "c": 12.572}, "sites": [["Ca", "4c", 0, 0.4718, 0.25], ["Mn", "4a", 0, 0, 0], ["Mn", "8f", 0, 0.2719, 0.6087], ["O", "4c", 0, 0.8031, 0.25], ["O", "8f", 0, 0.0848, 0.1356], ["O", "8f", 0, 0.3613, 0.0465]]}}, "notes_on_the_results": {"notes": ["The crystal's relaxation began in space group Cmcm with 18 atoms in the primitive cell, and didn't keep that symmetry.", "Through its 8 O, Ca shares faces with 2 Ca, edges with 10 Mn, and corners with 6 Mn. Through its 6 O, Mn1 shares edges with 4 Ca and 8 Mn, and corners with 4 Mn (Mn–O–Mn 168 to 173°). Through its 6 O, Mn2 shares edges with 3 Ca and 7 Mn, and corners with 3 Ca and 3 Mn (Mn–O–Mn 133 to 173°).", "Another structure of this formula, one built by analogy with a form of CaFe₃O₅, in space group Cmcm, lies 12 meV per atom above the crystal.", "Against the structure on which the magnetic orders were first compared, the lowest one's relaxation strains the crystal by up to 1.2% and shifts atoms by up to 0.22 Å.", "Occupations of the d shells' natural orbitals, out of 1 for each spin, with U = 1.7 eV on Mn: Mn1, majority 1.00 × 2, 0.99, 0.97, 0.52 and minority 0.25, 0.12, 0.09, 0.08, 0.06; Mn2, majority 1.00 × 3, 0.97, 0.76 and minority 0.16, 0.11, 0.06, 0.05 × 2.", "The electrons with a U may settle in several states, and this is the lowest that a search found in this cell. The orbitals with a U have less symmetry than the starting structure, and the atoms were free to follow."]}, "run_times": {"relaxation_and_ground_state": ["The learned potential PET-OMat, first guess at the structure, which DFT may not use (18 atoms): 12 s on 4 vCPUs (AMD EPYC).", "r²SCAN+U single point, 6 runs (spin-polarised): from 16 s to 32 s (both of those: 18 atoms, 48 k-points) on 4 vCPUs (AMD EPYC), summing to 2.1 min.", "r²SCAN+U single point, 53 runs (spin-polarised): from 11 s (18 atoms, 225 k-points, light settings) to 1.8 min (36 atoms, 240 k-points) on 16 vCPUs (AMD EPYC), summing to 23 min.", "r²SCAN+U search for the lowest filling of the orbitals, 3 runs (spin-polarised, light settings): from 28 s (18 atoms, 20 k-points) to 37 s (36 atoms, 10 k-points) on 4 vCPUs (AMD EPYC), summing to 97 s.", "r²SCAN+U relaxation, 8 runs (spin-polarised): from 28 s (18 atoms, 192 k-points, 5 steps) to 3.1 min (36 atoms, 96 k-points, 10 steps) on 16 vCPUs (AMD EPYC), summing to 11 min.", "r²SCAN+U single point with band energies, 3 runs (36 atoms, 240 k-points, spin-polarised): from 51 s (bands at 15 k-points) to 2.9 min (bands at 201 k-points) on 16 vCPUs (AMD EPYC), summing to 4.9 min.", "Together these used 11 vCPU-hours."]}}